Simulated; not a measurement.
{"formula": "C24H32N4O6", "space_group": "P-1", "property": "refractive index and optical absorption", "method": {"name": "r²SCAN+rVV10 by independent particles, moved to HSE06's gap, without excitons, local fields, phonons or spin–orbit coupling", "program": "dft", "known_error": "In our tests on three crystals of molecules or rare-gas atoms the refractive index was 6 to 9% too high, partly because their relaxed cells are denser than the measured ones."}, "notes": ["Local fields, which are strong in a molecule or a molecular ion, would lower the index most along its bonds, and can halve the birefringence, though they hardly changed a carbonate's.", "The onsets rest on HSE06's gap, which is too narrow in such crystals, and leave out excitons, which lower a real edge and so take back much of that error, or reverse it. In our two tests, that gap lay 0.3 and 0.4 eV above the measured edge of absorption.", "Coordinates of k are in the reciprocal axes of the conventional cell.", "The remaining notes are on the crystal's structure and ground state.", "In a crystal of molecules, the gap in r²SCAN+rVV10 was typically 35 to 45% narrower than by G₀W₀ in our tests."], "caution": "Some of these results are doubtful; see the notes after them.", "structure": {"cell": {"a": 5.093, "b": 5.142, "c": 20.908, "alpha": 97.24, "beta": 94.67, "gamma": 90.56}, "sites": [["C", "2i", 0.0094, 0.1205, 0.2841], ["C", "2i", 0.036, 0.4227, 0.5281], ["C", "2i", 0.0423, 0.7242, 0.7651], ["C", "2i", 0.2025, 0.7252, 0.455], ["C", "2i", 0.2191, 0.1023, 0.0778], ["C", "2i", 0.2411, 0.1665, 0.3243], ["C", "2i", 0.2588, 0.9339, 0.1314], ["C", "2i", 0.3242, 0.0045, 0.3767], ["C", "2i", 0.3425, 0.5149, 0.264], ["C", "2i", 0.3879, 0.4129, 0.0073], ["C", "2i", 0.4109, 0.3675, 0.3135], ["C", "2i", 0.4498, 0.2761, 0.0673], ["H", "2i", 0.0589, 0.076, 0.607], ["H", "2i", 0.0458, 0.2215, 0.0874], ["H", "2i", 0.0844, 0.6553, 0.1675], ["H", "2i", 0.1283, 0.0363, 0.711], ["H", "2i", 0.1157, 0.5569, 0.5703], ["H", "2i", 0.1603, -0.0298, 0.0336], ["H", "2i", 0.1921, 0.2848, 0.5158], ["H", "2i", 0.2178, 0.7621, 0.7982], ["H", "2i", 0.2113, 0.5301, 0.014], ["H", "2i", 0.2919, 0.8482, 0.4981], ["H", "2i", 0.3353, 0.2668, 0.9652], ["H", "2i", 0.3536, 0.588, 0.4387], ["H", "2i", 0.3747, 0.8432, 0.9382], ["H", "2i", 0.4063, 0.5932, 0.6565], ["H", "2i", 0.4672, 0.6737, 0.2532], ["H", "2i", 0.5037, 0.5783, 0.8902], ["O", "2i", 0.06, 0.7648, 0.13], ["O", "2i", 0.4387, 0.0178, 0.6064], ["O", "2i", 0.4479, 0.9507, 0.1716], ["N", "2i", 0.1203, 0.4702, 0.2255], ["N", "2i", 0.1343, 0.8864, 0.4039]], "relaxed_in": "r²SCAN+rVV10", "starting_structure": "a measured one from the Crystallography Open Database"}, "values": {"refractive_index_at_long_wavelengths": 1.69, "electronic_permittivity": 2.84, "refractive_index_at_589_nm": 1.71, "refractive_index_at_589_nm_by_polarisation": {"at 51° from b": 1.53, "at 41° from c": 1.79, "at 27° from a": 1.8}, "birefringence_at_long_wavelengths": 0.248, "birefringence_at_589_nm": 0.27, "abbe_number": 36, "onset_of_direct_absorption_at_1_per_μm_eV": 4.95, "onset_above_band_gap_eV": 0.63, "onset_of_direct_absorption_at_10_per_μm_eV": 5.05, "direct_absorption_at_589_nm_per_μm": 0, "efficiency_of_an_ideal_solar_cell_0.5_μm_thick_by_direct_absorption_percent": 0.0}, "ground_state": {"method": "r²SCAN+rVV10", "program": "dft", "energy_above_hull_meV_per_atom": 136, "magnetic_order": "none"}, "notes_on_the_results": {"notes": ["Every transition is moved up by 1.25 eV, which makes the least direct gap 4.35 eV, as in HSE06. That is also its band gap, to within 0.02 eV.", "The transition across r²SCAN+rVV10's least direct gap, at the zone-boundary point k = (0.5, 0, −0.5), is forbidden or nearly so: its Kane energy 2|p|²/m is under 0.01 eV. The first transition at that point whose mean Kane energy is 1 eV or more lies 0.71 eV higher.", "Direct absorption that is under 1 per μm, but can still matter in a thick piece, begins at the least direct gap of 4.35 eV.", "Some polarisation reaches 1 per μm at 4.48 eV, but from 4.74 to 4.93 eV none does, and only at 5.00 eV do they all. The first polarisation lies at 48° from a and the last at 29° from c, 40° apart. In between, the strongest absorption falls back to 0.55 per μm, at 4.89 eV.", "Up to 11 eV, the mean ε₂, smoothed by 0.1 eV, has peaks of 1.5 at 5.5 eV, 3.9 at 6.4 eV and 1.6 at 8.3 eV.", "A weaker band lies below the main absorption, and the onset at 1 per μm may be either's."]}, "run_times": {"this_property": ["HSE06 single point with band energies (66 atoms, 12 k-points, bands at 7 k-points): 49 s on 16 vCPUs (Intel Xeon).", "r²SCAN+rVV10 single point with independent-particle optics (66 atoms, 32 k-points, 16-point k-mesh for the optics, 235 bands, k·p interpolation between the k-points): 62 s on 16 vCPUs (Intel Xeon).", "r²SCAN+rVV10 single point with independent-particle optics (66 atoms, 32 k-points, 1 k-point for the optics, 88 empty bands): 45 s on 16 vCPUs (Intel Xeon).", "Together these used 42 vCPU-minutes."]}}